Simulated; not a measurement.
{"formula": "BaSe3", "space_group": "Pc", "property": "orbital make-up of the electronic states", "method": {"name": "r²SCAN+rVV10, with Löwdin's projections of the states", "program": "our DFT code", "known_error": "In our tests on 61 crystals, our DFT code and VASP agreed within 0.05 eV on a centre and 1 point on a share nine times in ten, but another choice of orbitals often changes a share by 10 to 60% of itself, and typically moves a centre by 0.1 eV, or by 0.3 for an early metal's d and 0.7 for a metal's p."}, "notes": ["Our DFT code projects the states on free atoms' orbitals, made orthogonal by Löwdin's method, and our own script averages over energy, so counts and shares are approximate.", "A shell's centre is the mean energy of the middle 80% of its filled states, over all its element's atoms, and its marks are the means around their 10% and 90% points. Its count includes its share of the bonds, so a formally empty shell has one too.", "Energies are from the valence-band top, and states are counted down to −17 eV. A shell may have gaps between its marks, so its centre is a mean and needn't be a level. Weight in a distant band can pull a mark far out, and the centre too.", "The shares of the highest filled and the lowest empty state are means over any states that are degenerate with them. Those within 0.3 eV can differ, since a flatter band nearby can outweigh that state.", "The rest of the states lies in shells that aren't named, such as most elements' outer s, or in no orbital, as between the atoms. Most metals' empty p shells aren't projected on, so their neighbours' counts and shares take in part of that weight.", "The empty d shell of Ba is projected on for the shares, and not for the counts.", "The d shell of Ba is wide enough to take in part of the neighbours' states, so its weight in the filled states can be too high.", "These states are calculated without spin–orbit coupling, which would split Ba 5p and Se 4p."], "caution": "The crystal's structure or ground state is in some doubt; see the notes after the results.", "structure": {"cell": {"a": 5.429, "b": 7.577, "c": 7.882, "beta": 128.78}, "sites": [["Ba", "2a", 0, 0.2363, 0], ["Se", "2a", 0.0096, 0.2179, 0.5301], ["Se", "2a", 0.3996, 0.1053, 0.5078], ["Se", "2a", 0.6975, 0.4028, 0.2192]], "relaxed_in": "r²SCAN+rVV10", "starting_structure": "a calculated one from the Alexandria database"}, "values": {"filled_shells": {"Ba 5p": {"electrons_per_atom": 6.0, "centre_eV": -12.82, "lower_mark_eV": -13.4, "upper_mark_eV": -12.0}, "Se 4p": {"electrons_per_atom": 4.6, "centre_eV": -2.74, "lower_mark_eV": -6.1, "upper_mark_eV": -0.8}}, "shares_within_0.3_eV_of_the_valence_band_top_percent": {"Se 4p": 90, "Ba 5d": 7, "the rest": 4}, "shares_within_0.3_eV_of_the_conduction_band_bottom_percent": {"Se 4p": 69, "Ba 5d": 16, "the rest": 15}, "shares_of_the_highest_filled_state_percent": {"Se 4p": 89, "Ba 5d": 8, "the rest": 3}, "shares_of_the_lowest_empty_state_percent": {"Se 4p": 65, "Ba 5d": 21, "the rest": 14}}, "ground_state": {"method": "r²SCAN+rVV10", "program": "our DFT code", "energy_above_hull_meV_per_atom": 60, "magnetic_order": "none"}, "notes_on_the_results": {"notes": ["The highest energy at which Ba 5p holds most of the states is −11.82 eV, and the next band begins 0.55 eV above that.", "The remaining notes are on the crystal's structure and ground state.", "The crystal lies 60 meV per atom above another structure of this formula, a measured one (COD 7221478) in space group P-42_1m.", "At its size, the gap in r²SCAN+rVV10 is typically 20 to 40% too narrow, by our tests, and can be under half the real one."]}, "run_times": {"this_property": ["Our DFT code, r²SCAN+rVV10 single point with density of states, 2 runs (8 atoms, 120 k-points, 720-point k-mesh for the density of states): 46 to 55 s each on 16 vCPUs (AMD EPYC).", "Of these, the runs added for the analysis of the shells (methods run: r²SCAN+rVV10) used 12 vCPU-minutes.", "Of these, the runs added for the analysis of the band edges (methods run: r²SCAN+rVV10) used 15 vCPU-minutes.", "A calculation may also rest on runs that weren't added for it."]}}